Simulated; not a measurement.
{"formula": "CaHf2Pd9", "space_group": "P4/mmm", "property": "optical response and colour of a metal", "method": {"name": "r²SCAN", "program": "dft", "known_error": "In our tests on 21 metals, its reflectance near 633 nm missed the measured one by 4 percentage points in the median, but by 19 to 28 in copper, TiN and AuAl₂, and in an earlier test by 38 in VN."}, "notes": ["The spectrum is that of independent particles, without local fields or spin–orbit coupling. The free electrons' damping isn't calculated, but taken as 0.1 eV. The transitions between bands are smeared by 0.1 eV, and their lifetimes, which would smooth peaks and dips, are left out.", "A reflectance is a flat surface's at normal incidence, and the colour is that of its mirror reflection in daylight. They and ε are means over polarisations. The film is free-standing and has that mean ε, and the sunlight is AM1.5G. The sphere is far smaller than the wavelength, and a value for a range is a mean over photon energy.", "The lowest plasmon is taken as the first energy at which ε₁ rises through zero with an ε₂ under 2, or under 5 if that zero is sharp. The strongest peak of energy loss can lie far higher. Over 8 eV ε₁ often grazes zero, so the plasmon can be many eV wide, and another zero could have counted. Its energy hasn't been tested against measurement."], "structure": {"cell": {"a": 4.011, "c": 12.09}, "sites": [["Ca", "1a", 0, 0, 0], ["Hf", "2g", 0, 0, 0.3328], ["Pd", "1c", 0.5, 0.5, 0], ["Pd", "2e", 0, 0.5, 0.5], ["Pd", "2h", 0.5, 0.5, 0.3387], ["Pd", "4i", 0, 0.5, 0.1779]], "relaxed_in": "r²SCAN", "starting_structure": "a calculated one from the Alexandria database"}, "values": {"unscreened_plasma_energy_of_free_electrons_eV": 3.53, "polarisation_of_plasmon_and_onset": "none, as they are those of the mean ε", "lowest_plasmon_eV": 9.56, "interband_onset_eV": null, "reflectance_percent": {"450 nm": 62, "550 nm": 59, "633 nm": 55, "650 nm": 55}, "permittivity_at_633_nm": {"ε1": 23, "ε2": 29}, "interband_ε2": {"0.5 eV": 17, "0.75 eV": 23, "1 eV": 10, "1.25 eV": 5.4, "1.5 eV": 8.9, "2 eV": 29, "3 eV": 19, "5 eV": 7.7}, "colour_CIELAB": {"L*": 81, "a*": -3, "b*": -3, "C*": 4}, "sunlight_absorbed_by_an_opaque_piece_percent": 48, "daylight_through_a_10_nm_film_percent": 11, "width_of_hyperbolic_range_eV": 0.0, "absorption_of_a_small_sphere_in_water_um2_per_um3": {"400 to 700 nm": 8.5, "700 to 1350 nm": 3.1}, "mean_interband_ε2_from_800_to_2500_nm": 13}, "ground_state": {"method": "r²SCAN", "program": "dft", "energy_above_hull_meV_per_atom": 1, "magnetic_order": "none"}, "notes_on_the_results": {"notes": ["The free electrons' plasma energy is 3.53 eV (3.5 across c and 3.6 along c). The mean ε₁ first rises through zero at 0.66 eV, but with an ε₂ of 27 that is too damped to count as a plasmon. The lowest zero that is sharp, or has little loss, is the plasmon at 9.56 eV.", "Up to 8 eV, the mean ε₂ of the transitions between bands has local peaks of 23 at 0.7 eV, 38 at 2.4 eV and 17 at 3.9 eV. It is already over 1 at 0.3 eV, the lowest energy that is looked at, so no onset is given. A clear window, in which it stays under 1 just above the plasmon, is looked for only where the plasmon lies under 5 eV.", "Between 0.5 and 5 eV, a small sphere of it in water absorbs with its most prominent peak at 0.96 eV, where its cross-section for each volume is 6.3 μm² per μm³ and ε is 4.6 + 9.3i for the polarisation that absorbs most. By 5 eV that cross-section has risen further, to 69. The sphere's plasmon needs ε₁ near −3.5 and a small ε₂.", "From 3.56 eV to 3.84 eV, ε₁ is negative for one polarisation and positive for another, and that is the widest of several such stretches. But to count as hyperbolic it has to be larger in size than ε₂ in both, and no such range is 0.05 eV wide. Within that stretch it comes nearest at 3.68 eV, where ε is −0.82 + 15i across c and 3.0 + 16i along c."]}, "run_times": {"this_property": ["r²SCAN single point with independent-particle optics (12 atoms, 324 k-points, 162-point k-mesh for the optics, 232 bands, k·p interpolation between the k-points): 3.5 min on 4 vCPUs (AMD EPYC)."]}}